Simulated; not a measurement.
{"material": "amorphous Si₀.₉Ca₀.₁O₁.₉ on Si", "family": "amorphous insulators on silicon, germanium and other cubic channels", "design": {"channel": "Si", "host": "Si", "guest": "Ca", "share": 0.1, "nitrogen": 0}, "what": "one periodic stack of amorphous Si₀.₉Ca₀.₁O₁.₉ and Si(001), with two interfaces", "formula": "Ca4O98Si127", "method": "A stack is periodic, with two abrupt interfaces on Si(001), and has no native oxide, interlayer, hydrogen or fixed charge. The insulator has just enough extra anions to take the electrons of the faces' cut bonds. The insulator was melted and quenched between the faces by the learned potential PET-MAD, with every mass set to 25 u, under restraints that keep the channel whole, its back bonds free of anions, the anions apart and the film unpolarised. Then r²SCAN relaxed it for up to about eight steps at one k-point, with the channel's inner planes held, and lined up the two sides by the potentials at their atoms. The insulator's edges are medians over 6 cells of the glass alone, which PET-MAD quenched and r²SCAN relaxed. They are from PBE0 with 1/ε∞ of exact exchange, in one snapshot of PET-MAD's zero-point and 300 K vibrations. The channel's edges are HSE06's at r²SCAN's lattice, with the valence edge raised as spin–orbit coupling raises r²SCAN's. The code is our DFT code, but for the channel's lattice and spin–orbit shift and the glass's ε∞, which are VASP's.", "check_against_measurements": {"summary": "This method failed its check, against internal photoemission from one group on 12 channels and photoemission from seven groups on silicon. Between channels, a change in the insulator's conduction edge over the channel's valence edge was 0.68 eV off (root mean square), where 0.5 was allowed and predicting no change gives 0.70. A change of insulator was 0.69 eV off for electrons, against 0.64, and 0.87 for holes, against 0.92. Without silica, both were about twice as far off as predicting no change. Against internal photoemission, the conduction edges of insulators other than silica lay 0.5 eV too low on silicon, on average, and 0.5 eV too high on germanium. Barriers for holes were 0.7 eV too high on average, and Al₂O₃'s and HfO₂'s on silicon 0.9 to 2.3 eV too high. Nine of the alloy channels weren't compared, SiGe among them. The channel's gap, which the barrier for electrons subtracts, is unchecked, as are the density, the permittivity and the bonds.", "properties": {}}, "caveats": ["The potential feels no long-range field, and it sets where the ions near the interface end up, and so the interface's dipole. Melting eight pairs again in r²SCAN moved their mean barriers by up to 0.7 eV, and the standard errors leave that out.", "A stack has a gap if r²SCAN gives it over 0.3 eV at its one k-point. The others are averaged in, and the mean is unsound if they are the majority.", "By our own rule, a cell is partly crystallised if its cations' strongest Bragg peak is over half a perfect crystal's. Glassy ones have 0.15 to 0.4 of it, and some lie between.", "The hybrid's gaps of these glasses can miss those of real films by about 2 eV either way. Silica's is 9.9 eV against a measured 8.9 (Afanas'ev and Stesmans, 2000)."], "against_photoemission": "This very pair wasn't compared. In the check's SiO₂ on Si, the insulator's conduction edge over the channel's valence edge is 0.11 eV below the median of 3 series of measurements (whose values span 0.2 eV), and the barrier for holes is 1.13 eV above the median of 5 series of measurements (whose values span 0.5 eV). This design may miss by another amount.", "this_stack": {"electron_barrier_ev": 2.593, "hole_barrier_ev": 4.951, "r2scan_gap_at_one_k_point_ev": 1.165}, "mean_of_all_stacks": {"electron_barrier_ev": 2.688, "hole_barrier_ev": 4.856, "percent_with_a_gap": 70.0}, "partly_crystallised": false, "strongest_bragg_peak_of_the_cations": 0.236, "mean_atom_of_the_channel_faces": {"bonds_to_insulator_anions": 2.0, "bonds_to_insulator_cations": 0.0, "bonds_along_the_face": 0.0, "share_with_under_four_bonds": 0.0}, "largest_force_left_ev_angstrom": 0.095, "quench_ps": 13.8, "structure_from_learned_potential": {"lattice_angstrom": [[10.88, 0.0, 0.0], [0.0, 10.88, 0.0], [0.0, 0.0, 32.075]], "sites_fractional": [["Si", 0.0108, 0.0263, 0.4228], ["Si", 0.2214, 0.2261, 0.4268], ["Si", 0.9669, 0.4641, 0.4237], ["Si", 0.269, 0.7516, 0.417], ["Si", 0.4647, 0.9617, 0.4324], ["Si", 0.7436, 0.2796, 0.4294], ["Si", 0.5228, 0.5262, 0.425], ["Si", 0.7271, 0.7327, 0.4214], ["Si", 0.117, 0.3645, 0.382], ["Si", 0.3709, 0.1183, 0.3874], ["Si", 0.1188, 0.8734, 0.3826], ["Si", 0.382, 0.6179, 0.3773], ["Si", 0.619, 0.3801, 0.3814], ["Si", 0.86, 0.1325, 0.3852], ["Si", 0.6162, 0.8779, 0.384], ["Si", 0.8726, 0.6202, 0.3825], ["Si", 0.9915, 0.2454, 0.3392], ["Si", 0.2495, 0.9983, 0.3406], ["Si", 0.9973, 0.7471, 0.34], ["Si", 0.2448, 0.494, 0.3398], ["Si", 0.4952, 0.2451, 0.342], ["Si", 0.7456, 0.0006, 0.3414], ["Si", 0.5014, 0.752, 0.338], ["Si", 0.7483, 0.4986, 0.3387], ["Si", 0.125, 0.125, 0.2968], ["Si", 0.375, 0.375, 0.2968], ["Si", 0.125, 0.625, 0.2968], ["Si", 0.375, 0.875, 0.2968], ["Si", 0.625, 0.125, 0.2968], ["Si", 0.875, 0.375, 0.2968], ["Si", 0.625, 0.625, 0.2968], ["Si", 0.875, 0.875, 0.2968], ["Si", 0.0, 0.0, 0.2544], ["Si", 0.25, 0.25, 0.2544], ["Si", 0.0, 0.5, 0.2544], ["Si", 0.25, 0.75, 0.2544], ["Si", 0.5, 0.0, 0.2544], ["Si", 0.75, 0.25, 0.2544], ["Si", 0.5, 0.5, 0.2544], ["Si", 0.75, 0.75, 0.2544], ["Si", 0.125, 0.375, 0.212], ["Si", 0.375, 0.125, 0.212], ["Si", 0.125, 0.875, 0.212], ["Si", 0.375, 0.625, 0.212], ["Si", 0.625, 0.375, 0.212], ["Si", 0.875, 0.125, 0.212], ["Si", 0.625, 0.875, 0.212], ["Si", 0.875, 0.625, 0.212], ["Si", 0.0, 0.25, 0.1696], ["Si", 0.25, 0.0, 0.1696], ["Si", 0.0, 0.75, 0.1696], ["Si", 0.25, 0.5, 0.1696], ["Si", 0.5, 0.25, 0.1696], ["Si", 0.75, 0.0, 0.1696], ["Si", 0.5, 0.75, 0.1696], ["Si", 0.75, 0.5, 0.1696], ["Si", 0.125, 0.125, 0.1272], ["Si", 0.375, 0.375, 0.1272], ["Si", 0.125, 0.625, 0.1272], ["Si", 0.375, 0.875, 0.1272], ["Si", 0.625, 0.125, 0.1272], ["Si", 0.875, 0.375, 0.1272], ["Si", 0.625, 0.625, 0.1272], ["Si", 0.875, 0.875, 0.1272], ["Si", 0.0114, 0.9899, 0.0863], ["Si", 0.2539, 0.247, 0.0856], ["Si", 0.0065, 0.4999, 0.085], ["Si", 0.2518, 0.7457, 0.0818], ["Si", 0.5075, 0.9965, 0.0858], ["Si", 0.7468, 0.2517, 0.0856], ["Si", 0.5057, 0.5004, 0.0824], ["Si", 0.7485, 0.7491, 0.0843], ["Si", 0.1389, 0.3785, 0.0431], ["Si", 0.385, 0.1227, 0.0454], ["Si", 0.1295, 0.8723, 0.0375], ["Si", 0.3835, 0.6249, 0.0379], ["Si", 0.6363, 0.3796, 0.0383], ["Si", 0.8805, 0.119, 0.0516], ["Si", 0.6323, 0.8802, 0.0405], ["Si", 0.8807, 0.6268, 0.044], ["Si", 0.9886, 0.2572, 0.0126], ["Si", 0.2822, 0.9869, 0.0009], ["Si", 0.9759, 0.7656, 0.9979], ["Si", 0.2874, 0.4699, 0.9969], ["Si", 0.4922, 0.2607, 0.0022], ["Si", 0.7898, 0.9892, 0.0035], ["Si", 0.4866, 0.779, 0.9982], ["Si", 0.801, 0.4767, 0.9985], ["O", 0.787, 0.2248, 0.8216], ["Si", 0.5906, 0.6193, 0.7167], ["O", 0.8741, 0.6372, 0.7774], ["O", 0.2847, 0.5663, 0.7963], ["Si", 0.8838, 0.6819, 0.6104], ["O", 0.8802, 0.8783, 0.9867], ["Si", 0.9413, 0.5802, 0.9258], ["O", 0.9067, 0.6253, 0.658], ["O", 0.6798, 0.6454, 0.8406], ["Si", 0.8583, 0.1634, 0.5707], ["O", 0.889, 0.3564, 0.9956], ["Si", 0.4951, 0.3963, 0.6672], ["O", 0.2041, 0.0727, 0.6194], ["O", 0.5532, 0.6151, 0.5705], ["O", 0.554, 0.1266, 0.5393], ["O", 0.2684, 0.2917, 0.4673], ["Si", 0.2266, 0.04, 0.5709], ["O", 0.9825, 0.1727, 0.6476], ["O", 0.725, 0.8083, 0.898], ["Si", 0.2795, 0.4316, 0.6113], ["O", 0.2624, 0.4354, 0.8681], ["Si", 0.8568, 0.4925, 0.7759], ["O", 0.0064, 0.6847, 0.9559], ["O", 0.3828, 0.4419, 0.5728], ["O", 0.9497, 0.5791, 0.5799], ["Si", 0.5561, 0.0446, 0.7831], ["Si", 0.6409, 0.2375, 0.5208], ["Si", 0.847, 0.5073, 0.6849], ["O", 0.6658, 0.1572, 0.8904], ["Si", 0.9269, 0.2594, 0.8063], ["O", 0.9649, 0.211, 0.7617], ["O", 0.4953, 0.8224, 0.8768], ["Si", 0.3538, 0.7926, 0.8687], ["Si", 0.3091, 0.1399, 0.7953], ["O", 0.9787, 0.2469, 0.5662], ["Si", 0.9547, 0.7583, 0.7903], ["O", 0.0801, 0.9677, 0.6799], ["Si", 0.5979, 0.7548, 0.5859], ["O", 0.5751, 0.8663, 0.5511], ["O", 0.6526, 0.022, 0.8208], ["O", 0.8559, 0.3887, 0.6551], ["Si", 0.1401, 0.1506, 0.9398], ["O", 0.1292, 0.6439, 0.529], ["O", 0.3387, 0.6481, 0.8725], ["O", 0.8573, 0.0342, 0.8661], ["O", 0.092, 0.7086, 0.8035], ["Si", 0.5351, 0.4649, 0.5766], ["O", 0.2448, 0.5044, 0.9498], ["O", 0.3907, 0.9013, 0.6953], ["Si", 0.0961, 0.6468, 0.4794], ["Si", 0.9807, 0.9034, 0.5703], ["Ca", 0.0631, 0.7697, 0.693], ["O", 0.5688, 0.6329, 0.7662], ["O", 0.1339, 0.5905, 0.7309], ["O", 0.0153, 0.2024, 0.8427], ["O", 0.819, 0.5298, 0.951], ["O", 0.3888, 0.3618, 0.9891], ["Si", 0.6238, 0.1378, 0.6947], ["Si", 0.1197, 0.2793, 0.5641], ["O", 0.2712, 0.7759, 0.7484], ["Si", 0.3452, 0.5314, 0.8408], ["O", 0.2553, 0.8818, 0.894], ["Si", 0.7893, 0.7259, 0.8615], ["O", 0.5915, 0.0073, 0.6703], ["O", 0.9401, 0.9802, 0.4658], ["O", 0.1979, 0.1673, 0.5446], ["O", 0.1179, 0.4168, 0.5418], ["Ca", 0.1255, 0.3524, 0.7365], ["O", 0.1173, 0.1206, 0.4384], ["O", 0.5363, 0.2591, 0.6828], ["O", 0.4575, 0.1469, 0.7969], ["O", 0.2739, 0.0868, 0.8422], ["O", 0.7561, 0.0802, 0.9644], ["O", 0.6277, 0.6301, 0.4356], ["O", 0.8974, 0.0225, 0.5783], ["O", 0.5825, 0.7585, 0.6989], ["O", 0.2757, 0.0188, 0.7622], ["O", 0.5447, 0.1987, 0.9596], ["O", 0.1872, 0.3162, 0.6074], ["O", 0.5715, 0.4294, 0.6244], ["O", 0.9427, 0.4099, 0.8059], ["O", 0.4978, 0.9787, 0.4819], ["Si", 0.3563, 0.899, 0.7459], ["O", 0.3608, 0.9893, 0.5555], ["Si", 0.2199, 0.9512, 0.8494], ["O", 0.9714, 0.8482, 0.7514], ["O", 0.6228, 0.1041, 0.7432], ["Si", 0.8509, 0.2379, 0.652], ["O", 0.8891, 0.6372, 0.8834], ["O", 0.073, 0.0647, 0.9061], ["O", 0.551, 0.7408, 0.9536], ["O", 0.4713, 0.4821, 0.4681], ["O", 0.522, 0.8099, 0.6258], ["O", 0.7141, 0.4616, 0.7884], ["O", 0.652, 0.2516, 0.47], ["Ca", 0.0632, 0.0402, 0.747], ["O", 0.035, 0.5178, 0.4663], ["Si", 0.1836, 0.4263, 0.9113], ["O", 0.2494, 0.0705, 0.9602], ["O", 0.7766, 0.2117, 0.6089], ["Si", 0.4968, 0.9878, 0.5326], ["O", 0.0372, 0.173, 0.9747], ["O", 0.0418, 0.4769, 0.9118], ["O", 0.3494, 0.4087, 0.6543], ["O", 0.9712, 0.8047, 0.6093], ["Si", 0.1953, 0.658, 0.77], ["O", 0.4892, 0.916, 0.7695], ["O", 0.1218, 0.9362, 0.5593], ["Si", 0.6111, 0.5568, 0.8075], ["O", 0.2373, 0.2568, 0.7821], ["O", 0.4897, 0.4975, 0.8304], ["O", 0.6008, 0.3684, 0.5442], ["O", 0.5714, 0.9707, 0.9331], ["O", 0.3767, 0.877, 0.9872], ["O", 0.2282, 0.66, 0.457], ["O", 0.7766, 0.7956, 0.4652], ["Si", 0.1149, 0.1011, 0.6612], ["Si", 0.0897, 0.5491, 0.5657], ["Si", 0.5885, 0.8332, 0.9153], ["Si", 0.0007, 0.0673, 0.8626], ["O", 0.7439, 0.7234, 0.5989], ["O", 0.1675, 0.1872, 0.6968], ["O", 0.1862, 0.2808, 0.9224], ["O", 0.3056, 0.8497, 0.8241], ["O", 0.1882, 0.5524, 0.6046], ["O", 0.8594, 0.3717, 0.4422], ["O", 0.013, 0.7576, 0.4642], ["O", 0.7647, 0.18, 0.6875], ["O", 0.9069, 0.4577, 0.7282], ["O", 0.8688, 0.8073, 0.829], ["O", 0.0753, 0.9621, 0.8354], ["O", 0.7796, 0.1902, 0.5298], ["O", 0.7203, 0.5654, 0.7001], ["O", 0.5015, 0.5088, 0.7004], ["Ca", 0.3027, 0.4593, 0.4976], ["Si", 0.9055, 0.8453, 0.4823], ["Si", 0.7385, 0.1105, 0.8491], ["O", 0.9134, 0.8326, 0.5321], ["Si", 0.6351, 0.1041, 0.936], ["Si", 0.5221, 0.8724, 0.6727], ["O", 0.3605, 0.8545, 0.4366]]}, "structure_after_r2scan": {"lattice_angstrom": [[10.88, 0.0, 0.0], [0.0, 10.88, 0.0], [0.0, 0.0, 32.075]], "sites_fractional": [["Si", 0.0093, 0.03, 0.4223], ["Si", 0.2185, 0.2295, 0.4259], ["Si", 0.9637, 0.4668, 0.4218], ["Si", 0.2659, 0.7582, 0.416], ["Si", 0.4624, 0.9652, 0.4299], ["Si", 0.7434, 0.2823, 0.427], ["Si", 0.5198, 0.5281, 0.4243], ["Si", 0.7214, 0.7348, 0.4199], ["Si", 0.1147, 0.3673, 0.3813], ["Si", 0.3696, 0.1224, 0.3872], ["Si", 0.1155, 0.8771, 0.3823], ["Si", 0.378, 0.6209, 0.3778], ["Si", 0.6164, 0.3829, 0.3807], ["Si", 0.8585, 0.1334, 0.3848], ["Si", 0.6129, 0.8798, 0.3828], ["Si", 0.8697, 0.6238, 0.382], ["Si", 0.9912, 0.2456, 0.3387], ["Si", 0.2497, 0.9993, 0.3404], ["Si", 0.9973, 0.7477, 0.3396], ["Si", 0.2444, 0.4949, 0.3394], ["Si", 0.4954, 0.2456, 0.3413], ["Si", 0.7457, 0.0005, 0.3407], ["Si", 0.4996, 0.7511, 0.3376], ["Si", 0.7481, 0.4992, 0.3383], ["Si", 0.125, 0.125, 0.2968], ["Si", 0.375, 0.375, 0.2968], ["Si", 0.125, 0.625, 0.2968], ["Si", 0.375, 0.875, 0.2968], ["Si", 0.625, 0.125, 0.2968], ["Si", 0.875, 0.375, 0.2968], ["Si", 0.625, 0.625, 0.2968], ["Si", 0.875, 0.875, 0.2968], ["Si", 0.0, 0.0, 0.2544], ["Si", 0.25, 0.25, 0.2544], ["Si", 0.0, 0.5, 0.2544], ["Si", 0.25, 0.75, 0.2544], ["Si", 0.5, 0.0, 0.2544], ["Si", 0.75, 0.25, 0.2544], ["Si", 0.5, 0.5, 0.2544], ["Si", 0.75, 0.75, 0.2544], ["Si", 0.125, 0.375, 0.212], ["Si", 0.375, 0.125, 0.212], ["Si", 0.125, 0.875, 0.212], ["Si", 0.375, 0.625, 0.212], ["Si", 0.625, 0.375, 0.212], ["Si", 0.875, 0.125, 0.212], ["Si", 0.625, 0.875, 0.212], ["Si", 0.875, 0.625, 0.212], ["Si", 0.0, 0.25, 0.1696], ["Si", 0.25, 0.0, 0.1696], ["Si", 0.0, 0.75, 0.1696], ["Si", 0.25, 0.5, 0.1696], ["Si", 0.5, 0.25, 0.1696], ["Si", 0.75, 0.0, 0.1696], ["Si", 0.5, 0.75, 0.1696], ["Si", 0.75, 0.5, 0.1696], ["Si", 0.125, 0.125, 0.1272], ["Si", 0.375, 0.375, 0.1272], ["Si", 0.125, 0.625, 0.1272], ["Si", 0.375, 0.875, 0.1272], ["Si", 0.625, 0.125, 0.1272], ["Si", 0.875, 0.375, 0.1272], ["Si", 0.625, 0.625, 0.1272], ["Si", 0.875, 0.875, 0.1272], ["Si", 0.0091, 0.9914, 0.086], ["Si", 0.2527, 0.2481, 0.0855], ["Si", 0.0059, 0.5003, 0.0848], ["Si", 0.2504, 0.7474, 0.0817], ["Si", 0.5057, 0.9982, 0.0856], ["Si", 0.7455, 0.2529, 0.0856], ["Si", 0.5038, 0.5015, 0.0823], ["Si", 0.7479, 0.7498, 0.0842], ["Si", 0.1363, 0.3775, 0.0424], ["Si", 0.383, 0.1247, 0.0448], ["Si", 0.1273, 0.8742, 0.037], ["Si", 0.3806, 0.6259, 0.0373], ["Si", 0.634, 0.3808, 0.0383], ["Si", 0.8772, 0.1199, 0.0511], ["Si", 0.6299, 0.8809, 0.0403], ["Si", 0.8798, 0.6273, 0.0437], ["Si", 0.9849, 0.2575, 0.0118], ["Si", 0.279, 0.9899, 0.0006], ["Si", 0.9726, 0.7675, 0.9975], ["Si", 0.2842, 0.4699, 0.9967], ["Si", 0.4897, 0.2635, 0.0019], ["Si", 0.7861, 0.99, 0.0029], ["Si", 0.4826, 0.7822, 0.9981], ["Si", 0.799, 0.4774, 0.9989], ["O", 0.7798, 0.2321, 0.8199], ["Si", 0.5798, 0.6226, 0.7138], ["O", 0.8673, 0.6435, 0.774], ["O", 0.2734, 0.5678, 0.7943], ["Si", 0.8746, 0.683, 0.6075], ["O", 0.8765, 0.8795, 0.9859], ["Si", 0.9336, 0.584, 0.9252], ["O", 0.8959, 0.6271, 0.6553], ["O", 0.6719, 0.6529, 0.8372], ["Si", 0.853, 0.1648, 0.5682], ["O", 0.8868, 0.3572, 0.9941], ["Si", 0.487, 0.4009, 0.6632], ["O", 0.193, 0.0742, 0.616], ["O", 0.5467, 0.6209, 0.567], ["O", 0.5457, 0.1335, 0.5371], ["O", 0.2641, 0.2945, 0.4669], ["Si", 0.2174, 0.0397, 0.5675], ["O", 0.9753, 0.1775, 0.6458], ["O", 0.7157, 0.8136, 0.8957], ["Si", 0.2736, 0.4324, 0.6064], ["O", 0.2552, 0.4397, 0.8674], ["Si", 0.8475, 0.499, 0.7736], ["O", 0.9993, 0.6901, 0.9541], ["O", 0.3778, 0.4478, 0.5688], ["O", 0.9389, 0.5785, 0.5774], ["Si", 0.5489, 0.0524, 0.7809], ["Si", 0.6362, 0.2406, 0.5179], ["Si", 0.8359, 0.5097, 0.6825], ["O", 0.6621, 0.1614, 0.8895], ["Si", 0.9196, 0.2669, 0.8047], ["O", 0.9585, 0.2184, 0.76], ["O", 0.4857, 0.8232, 0.876], ["Si", 0.344, 0.7988, 0.8672], ["Si", 0.3012, 0.1456, 0.7929], ["O", 0.9704, 0.253, 0.5643], ["Si", 0.9473, 0.7635, 0.7887], ["O", 0.0715, 0.9719, 0.6778], ["Si", 0.59, 0.76, 0.5832], ["O", 0.5685, 0.8731, 0.5493], ["O", 0.6457, 0.0313, 0.8184], ["O", 0.8447, 0.3907, 0.6529], ["Si", 0.134, 0.1534, 0.9391], ["O", 0.1176, 0.648, 0.5272], ["O", 0.3235, 0.6549, 0.8697], ["O", 0.8518, 0.0402, 0.8632], ["O", 0.0847, 0.7141, 0.8014], ["Si", 0.5301, 0.4701, 0.5727], ["O", 0.2393, 0.5059, 0.9495], ["O", 0.3827, 0.9055, 0.6934], ["Si", 0.0892, 0.6517, 0.4772], ["Si", 0.975, 0.9032, 0.5678], ["Ca", 0.0479, 0.7744, 0.6908], ["O", 0.557, 0.6354, 0.7633], ["O", 0.1249, 0.5997, 0.7283], ["O", 0.0081, 0.2108, 0.8411], ["O", 0.8138, 0.5325, 0.9511], ["O", 0.3858, 0.3628, 0.9874], ["Si", 0.615, 0.142, 0.6917], ["Si", 0.1123, 0.2796, 0.559], ["O", 0.2681, 0.7797, 0.7476], ["Si", 0.334, 0.5363, 0.8392], ["O", 0.246, 0.8887, 0.8922], ["Si", 0.781, 0.7293, 0.8603], ["O", 0.5826, 0.011, 0.6677], ["O", 0.9391, 0.9843, 0.4656], ["O", 0.1822, 0.1621, 0.5398], ["O", 0.1086, 0.4184, 0.5377], ["Ca", 0.1174, 0.3563, 0.7336], ["O", 0.116, 0.1228, 0.4382], ["O", 0.5294, 0.2639, 0.6789], ["O", 0.4493, 0.1541, 0.7944], ["O", 0.2668, 0.0943, 0.8399], ["O", 0.7513, 0.0775, 0.9629], ["O", 0.6257, 0.631, 0.4355], ["O", 0.8976, 0.0257, 0.5766], ["O", 0.5733, 0.7624, 0.6966], ["O", 0.2689, 0.0244, 0.7598], ["O", 0.5433, 0.2027, 0.9591], ["O", 0.1875, 0.3136, 0.6011], ["O", 0.5642, 0.4363, 0.6209], ["O", 0.9337, 0.4175, 0.8038], ["O", 0.4976, 0.9848, 0.4795], ["Si", 0.35, 0.9041, 0.7442], ["O", 0.354, 0.9939, 0.5526], ["Si", 0.2125, 0.9591, 0.8478], ["O", 0.9637, 0.8549, 0.75], ["O", 0.6127, 0.1116, 0.7404], ["Si", 0.8425, 0.2399, 0.6495], ["O", 0.8767, 0.6374, 0.8826], ["O", 0.0699, 0.0703, 0.9035], ["O", 0.5462, 0.7456, 0.9528], ["O", 0.4697, 0.4822, 0.4677], ["O", 0.5136, 0.813, 0.6235], ["O", 0.7047, 0.4683, 0.7859], ["O", 0.6502, 0.2539, 0.4673], ["Ca", 0.0556, 0.0461, 0.7447], ["O", 0.0342, 0.5206, 0.4641], ["Si", 0.1767, 0.43, 0.911], ["O", 0.2424, 0.0728, 0.9598], ["O", 0.7699, 0.2115, 0.6065], ["Si", 0.4907, 0.9941, 0.5299], ["O", 0.0281, 0.1735, 0.9729], ["O", 0.0359, 0.4828, 0.9105], ["O", 0.342, 0.4106, 0.6499], ["O", 0.9638, 0.8045, 0.6069], ["Si", 0.1877, 0.6632, 0.7679], ["O", 0.4831, 0.9231, 0.7673], ["O", 0.1173, 0.9306, 0.5569], ["Si", 0.601, 0.563, 0.8052], ["O", 0.2288, 0.2618, 0.7792], ["O", 0.4798, 0.506, 0.8287], ["O", 0.5993, 0.3725, 0.5417], ["O", 0.5622, 0.9763, 0.9304], ["O", 0.3739, 0.881, 0.9859], ["O", 0.2231, 0.6686, 0.4565], ["O", 0.7687, 0.8039, 0.4631], ["Si", 0.1073, 0.1041, 0.6583], ["Si", 0.0789, 0.5487, 0.5624], ["Si", 0.5799, 0.8375, 0.9143], ["Si", 0.9949, 0.075, 0.8607], ["O", 0.7355, 0.7275, 0.5967], ["O", 0.1611, 0.1912, 0.6935], ["O", 0.1786, 0.2842, 0.9214], ["O", 0.2993, 0.8584, 0.8224], ["O", 0.1778, 0.5499, 0.6013], ["O", 0.8575, 0.3747, 0.4412], ["O", 0.0024, 0.7588, 0.4618], ["O", 0.7568, 0.181, 0.6849], ["O", 0.8961, 0.4621, 0.7259], ["O", 0.8632, 0.8094, 0.8279], ["O", 0.0688, 0.9704, 0.8327], ["O", 0.7729, 0.1874, 0.5274], ["O", 0.7091, 0.5682, 0.6973], ["O", 0.4904, 0.5132, 0.6966], ["Ca", 0.2954, 0.4673, 0.4931], ["Si", 0.8984, 0.8495, 0.4803], ["Si", 0.7321, 0.1175, 0.8476], ["O", 0.9038, 0.8345, 0.5303], ["Si", 0.6304, 0.1066, 0.9352], ["Si", 0.5133, 0.8761, 0.6702], ["O", 0.358, 0.8588, 0.4365]]}, "definitions": "The barrier for holes is the channel's valence edge less the insulator's, and that for electrons is the insulator's conduction edge less the channel's. By our own rule, the glass's valence edge passes over one filled level for every 20 anions, which in oxides usually puts it 0.2 to 0.7 eV under the highest, and with nitrogen can put it further. Its conduction edge passes over up to as many empty levels that are spread over fewer than ten atoms.", "run_times": ["r²SCAN and HSE06 on the channel's crystal in our DFT code (8 atoms): 26 s on 16 vCPUs (Intel Xeon).", "melt, quench and vibrations of the glass with PET-MAD, 6 runs (116 atoms): 1,632 to 4,626 s each on 4 vCPUs (AMD EPYC, Intel Xeon).", "r²SCAN relaxation of the glass in our DFT code, 6 runs (116 atoms): 121 to 606 s each on 16 vCPUs (AMD EPYC, Intel Xeon).", "levels of the glass in our DFT code, once with HSE06 and twice with dielectric-dependent PBE0, 6 runs (116 atoms): 192 to 542 s each on 16 vCPUs (AMD EPYC, Intel Xeon).", "melt and quench of the insulator on the channel with PET-MAD, 10 runs (229 atoms): 772 to 1,442 s each on 16 vCPUs (AMD EPYC, Intel Xeon).", "r²SCAN relaxation of the stack in our DFT code, 10 runs (229 atoms): 102 to 323 s each on 16 vCPUs (AMD EPYC, Intel Xeon)."]}